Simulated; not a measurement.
{"formula": "Hf3Ni2Cu3", "space_group": "P-62m", "property": "relaxed structure and formation energy", "method": {"name": "r²SCAN", "program": "dft", "known_error": "On alloys and other crystals with few anions or none in our tests, it missed measured formation enthalpies by 0.05 eV per atom and volumes by 1.5% on average. Its competing phases and elements may have used any of our builds. Put on one zero, their energies agreed within 0.13 meV per atom in nine of ten, but about one magnetic run in fifty ended in another state."}, "notes": ["A learned potential took the relaxation's first steps, and DFT finished it. No distortion of lower symmetry was looked for, except any that an order of spins or orbitals brings, so the crystal may be unstable against one.", "The values with spin–orbit coupling rest on a further run, with no atom moved. All the others leave it out.", "The hull is built from a list of measured and predicted phases of these elements, in the same method. Most of those were relaxed by a learned potential and then loosely by DFT, which in a few left the potential's cell as it was.", "In our tests the cohesive energies of 22 transition metals missed by 0.4 eV per atom on average, and a compound carries its elements' errors in proportion.", "The states at the Fermi level are averaged over about 0.1 eV.", "The formation energy is relative to hcp Hf, ferromagnetic fcc Ni and fcc Cu.", "Our list of phases has no other structure of this formula, so none was compared."], "structure": {"cell": {"a": 6.577, "c": 3.276}, "sites": [["Hf", "3f", 0.4035, 0, 0], ["Ni", "2d", "1/3", "2/3", 0.5], ["Cu", "3g", 0.7692, 0, 0.5]], "relaxed_in": "r²SCAN", "before_relaxation": {"source": "a calculated one from the Alexandria database", "space_group": "P-62m", "cell": {"a": 6.621, "c": 3.304}, "sites": [["Hf", "3f", 0.403, 0, 0], ["Ni", "2d", "1/3", "2/3", 0.5], ["Cu", "3g", 0.7691, 0, 0.5]]}}, "values": {"formation_energy_eV_per_atom": -0.275, "energy_above_hull_meV_per_atom": 61, "cohesive_energy_eV_per_atom": 5.28, "band_gap_eV": 0.0, "states_at_fermi_level_per_eV_per_atom": 0.57, "unenhanced_sommerfeld_coefficient_mJ_per_K2_per_mol_of_atoms": 1.34, "density_g_per_cm3": 11.41, "volume_Å3_per_atom": 15.34, "magnetic_order": "none", "formation_energy_with_spin_orbit_eV_per_atom": -0.281, "band_gap_with_spin_orbit_eV": 0.0, "states_at_fermi_level_with_spin_orbit_per_eV_per_atom": 0.54, "dimensions_of_bonding": 3, "is_polar": false, "nearest_neighbours_Å": {"Hf–Ni": 2.59, "Ni–Cu": 2.6}, "neighbours": {"Hf": "4 Ni at 2.59 Å, 6 Cu (4 at 2.83 and 2 at 2.91 Å) and 2 Hf at 3.28 Å", "Ni": "6 Hf at 2.59 Å and 3 Cu at 2.60 Å", "Cu": "2 Ni at 2.60 Å, 4 Cu (2 at 2.63 and 2 at 3.28 Å) and 6 Hf (4 at 2.83 and 2 at 2.91 Å)"}, "shortest_distances_of_other_pairs_Å": {"Ni–Ni": 3.28}, "lowest_mixture_of_other_formulas": [{"formula": "HfNi", "space_group": "Cmcm", "share_of_atoms": 0.5, "formation_energy_eV_per_atom": -0.5, "structure_is_from": "the Materials Project"}, {"formula": "Hf2Cu7", "space_group": "C2/m", "share_of_atoms": 0.427, "formation_energy_eV_per_atom": -0.168, "structure_is_by_analogy": true}, {"formula": "Hf7Cu10", "space_group": "Cmce", "share_of_atoms": 0.073, "formation_energy_eV_per_atom": -0.19, "structure_is_from": "the Materials Project"}], "energy_above_that_mixture_meV_per_atom": 61}, "notes_on_the_results": {"notes": ["No lower state came from starting with parallel or opposed spins."]}, "run_times": {"relaxation_and_ground_state": ["The learned potential PET-OMat, first guess at the structure, which DFT may not use (8 atoms): 11 s on 4 vCPUs (AMD EPYC).", "r²SCAN single point, 11 runs: from 11 s (8 atoms, 324 k-points, light settings) to 39 s (16 atoms, 162 k-points, spin-polarised, light settings) on 4 vCPUs (AMD EPYC), summing to 4.2 min.", "r²SCAN single point, 3 runs (16 atoms, spin-polarised, light settings): from 22 s to 32 s (both of those: 216 k-points) on 16 vCPUs (AMD EPYC), summing to 83 s.", "r²SCAN relaxation (8 atoms, 396 k-points, 5 steps): 30 s on 4 vCPUs (AMD EPYC).", "r²SCAN relaxation (8 atoms, 960 k-points, 5 steps): 20 s on 16 vCPUs (AMD EPYC).", "r²SCAN single point with band energies (8 atoms, 432 k-points, bands at 162 k-points): 38 s on 4 vCPUs (AMD EPYC).", "r²SCAN single point with density of states (8 atoms, 225 k-points, 1,800-point k-mesh for the density of states): 29 s on 4 vCPUs (AMD EPYC).", "r²SCAN+SOC single point with density of states (8 atoms, 225 k-points, 1,800-point k-mesh for the density of states): 29 s on 16 vCPUs (AMD EPYC).", "Together these used 59 vCPU-minutes."]}}